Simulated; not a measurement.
{"formula": "Mg2Rh5GeB2", "space_group": "P4/mbm", "property": "plasma frequency and Fermi velocity", "method": {"name": "r²SCAN", "program": "The DFT code and BoltzTraP2 26.3.1", "known_error": "In our tests on 28 metals, its plasma frequencies missed the measured ones by 13% in the median and were mostly too high, most of all in the magnets Fe and FeSn, at 1.7 and 2.6 times the measured."}, "notes": ["BoltzTraP2 interpolated the bands from 1408 irreducible k-points. The sums over the Fermi surface are at 300 K, without spin–orbit coupling. The plasma frequency is Drude's, unscreened. All electrons are taken to have one mean free path λ, which isn't calculated. Correlations that make electrons heavier are left out."], "structure": {"cell": {"a": 9.331, "c": 2.909}, "sites": [["Mg", "4g", 0.1746, 0.6746, 0], ["Rh", "2c", 0, 0.5, 0.5], ["Rh", "8j", 0.0726, 0.2131, 0.5], ["Ge", "2a", 0, 0, 0], ["B", "4g", 0.375, 0.875, 0]], "relaxed_in": "r²SCAN", "starting_structure": "a measured one from the Crystallography Open Database"}, "values": {"plasma_frequency_eV": 2.84, "rms_fermi_velocity_1e5_m_per_s": 4.51, "resistivity_times_mean_free_path_1e-16_ohm_m2": 30.3, "lowest_plasma_frequency_eV": 2.54, "highest_plasma_frequency_eV": 3.37, "resistivity_times_mean_free_path_along_best_axis_1e-16_ohm_m2": 22.5, "resistivity_times_mean_free_path_along_worst_axis_1e-16_ohm_m2": 36.6}, "ground_state": {"method": "r²SCAN", "program": "dft", "energy_above_hull_meV_per_atom": 0, "magnetic_order": "none"}, "notes_on_the_results": {"notes": ["The plasma frequency is 2.54 eV in the ab plane and 3.37 along c, with a root mean square of 2.84.", "The resistivity times λ is 36.6 × 10⁻¹⁶ Ω m² in the ab plane and 22.5 along c, with a harmonic mean of 30.3."]}, "run_times": {"this_property": ["r²SCAN single point with band energies, 10 runs (20 atoms, 162 k-points): from 10 s (bands at 45 k-points) to 46 s (bands at 704 k-points) on 16 vCPUs (AMD EPYC), summing to 4.5 min.", "BoltzTraP2, band interpolation and Boltzmann transport, 5 runs (20 atoms): from 3 s (9 bands, 45 irreducible k-points) to 14 s (10 bands, 1,408 irreducible k-points) on 4 vCPUs, summing to 30 s.", "Together these used 73 vCPU-minutes."]}}